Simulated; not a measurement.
{"step": "SiCl4* → SiCl3* + Cl*", "covered_by": "F*, 8 in the cell, or 5.1 a nm²", "face": "IrSi(011)", "about": "Part of a network of reactions for the thermal atomic layer deposition of IrSi on itself. The slab was cut from the crystal at rev-vdW-DF2's lattice (a = 5.556, b = 3.295, c = 6.265 Å), and is 7.4 Å thick, with its lowest 50% of atoms held and Si outermost. In rev-vdW-DF2 it had the lowest surface energy, by only 1 to 3%, of 38 endings of 9 low-index faces that aren't polar, each in its smallest cell, at chemical potentials midway between those of the film's equilibria with its two neighbouring solids. In rev-vdW-DF2's tests of this slab with Cl, CO and an adatom, a finer k-mesh than the energies' moved an energy of adsorption by up to 0.03 eV (1.6%), and more held layers by 0.07 eV (4.1%), where the percentages are of those energies' mean size.", "method": "Plane-wave PAW DFT in our DFT code. rev-vdW-DF2 made the structures and vibrations, from starts that learned potentials proposed, and r²SCAN+rVV10, optB88-vdW and RPBE are single points on those structures. optB88-vdW is close kin to rev-vdW-DF2, so their agreement shows little. RPBE has no dispersion, so it binds large fragments too weakly, to the slab and to each other. A star marks what is adsorbed. Energies are electronic, with no zero-point energy unless they say so. PET-MAD ran with D3 dispersion. The slab is Ir48Si48, with its lowest 48 atoms held, in a cell of 1.57 nm² by 25 Å, with a dipole correction. Its k-mesh is 2×2 shifted for structures and 2×2 shifted for energies, which are extrapolated from a Gaussian smearing of 0.2 eV. Each energy had a search for lower electronic states. rev-vdW-DF2's also tested for a magnet, and the other methods have spin only where it found one. In a bond or a structure the slab's atoms are marked (s) and the layer's (l), and z is from the slab's highest atom under the layer alone. Atoms count as bonded within 1.22 times the sum of their covalent radii plus 0.1 Å, and hollows of different stacking aren't told apart. Wavenumbers are with the slab held still, so by the reduced mass the stretch of a bond to one of its atoms is too low, by up to about half where that atom is much the lighter. The layer is held still too, so the stretch of a heavy atom's bond to one of its light atoms can be several times too low. The layer's copies are spectators, and whatever the equation names is added to them. Every structure has that same count, which stay whole on the slab but are arranged anew, and its energy is taken against the layer alone, as its own search arranged it, which needn't be the lowest way. What is added can squeeze the spectators into the rest of a small cell, which can cost more than on a wide face at this coverage. Only a metal atom that is added, bare or in a complex, may bond to spectators, and not if one of its ligands is their like. Any other bond to one counts as another species, and so as another step. Whether such a layer would form, or last at a process's temperature, isn't tested here. Each reactant and product is at its lowest found, in a cell of its own with the whole layer. But SiCl4* was sought by landing the free molecule, so a lower form may lie behind a barrier. A path may pass through such a form, and the values still count from the given one.", "the_layer_alone_in_rev-vdW-DF2": {"copies_by_their_bonds": {"F to 1 Si": 8}}, "search": "The learned potential PET-MAD began 18 scans and 40 guesses with the bonds half made, tried tops in 112 further arrangements of the spectators, and refined the lowest. DFT tried 1 of its lowest paths, and a lower one may exist. Moves between sites, of the spectators too, are taken to be faster than the step.", "known_errors": ["Against 15 barriers of small molecules on Ru, Rh, Ir and NiAl, derived from measurements (three are those of functionals that match molecular beams, one of them RPBE), the mean absolute error was 0.41 eV (46% of the mean size) in rev-vdW-DF2, 0.50 (55%) in r²SCAN+rVV10, 0.35 (39%) in optB88-vdW and 0.16 (18%) in RPBE. On average rev-vdW-DF2 put the 7 from the gas 0.56 eV (77%) too low, the 5 splittings on the surface 0.29 eV (31%) too low and the 3 recombinations 0.28 eV (22%) too high. In rev-vdW-DF2, 29 differences between them of over 0.2 eV (0.87 on average) were 58% off, and 86% had the right sign. So rev-vdW-DF2 missed our pass mark (0.2 eV and 25%, with differences under 50% off and 85% right in sign). RPBE met it. Trends between faces are barely tested. No measured case had a halogen, a precursor or a large ligand, or was on Mo or a silicide.", "That check is of clean faces. Among spectators only two values were checked, water's binding among O on Ru and CO's barrier to burning among O on Rh (with 0.44 of a layer, against the measured 0.5), and the mean absolute error was 0.18 eV (20% of the mean size) in rev-vdW-DF2, 0.33 (37%) in r²SCAN+rVV10, 0.18 (21%) in optB88-vdW and 0.27 (30%) in RPBE. These are too few for a pass.", "A lower arrangement may exist. A fragment that is no step's reactant has seldom had such a start.", "Of 161 random states and tops on covered faces, a search twice as long from another seed found one lower by over 0.1 eV for 29 (18%), by 1.12 eV at most, and only a higher one for 25. It found one for 1 of the 2 that had none.", "In 14 random cases with no spin in the narrower cells, VASP's r²SCAN+rVV10 gave the saddles' heights over their two ends within 0.008 eV of this program's on average (1.0% of their mean size), and 0.04 eV at worst."], "outcome": "The top is a saddle that was converged on DFT's forces, with a negative curvature along its mode. DFT relaxations from its two sides gave the structures before and after it. Those could stop at 0.05 eV/Å, so either may be a shelf and no true minimum.", "top_above_the_reactants_eV": {"covered": {"rev-vdW-DF2": 1.99, "r²SCAN+rVV10": 2.2, "optB88-vdW": 1.95, "RPBE": 2.52, "range": "0.57 eV, 26% of their mean size (0.25 eV without RPBE)"}, "clean": {"rev-vdW-DF2": 0.79, "r²SCAN+rVV10": 0.81, "optB88-vdW": 0.88, "RPBE": 1.1}}, "top_above_the_free_molecule_eV": {"covered": {"rev-vdW-DF2": 1.53, "r²SCAN+rVV10": 1.64, "optB88-vdW": 1.32, "RPBE": 3.02, "range": "1.70 eV, 91% of their mean size (0.32 eV without RPBE)", "signs": "agree"}, "clean": {"rev-vdW-DF2": 0.35, "r²SCAN+rVV10": 0.29, "optB88-vdW": 0.33, "RPBE": 1.38}}, "rise_of_the_top_from_the_clean_face_eV": {"rev-vdW-DF2": 1.18, "r²SCAN+rVV10": 1.35, "optB88-vdW": 0.98, "RPBE": 1.64, "range": "0.66 eV, 51% of their mean size (0.37 eV without RPBE)", "signs": "agree"}, "rates": {"about": "By transition-state theory, at kT/h over the highest in free energy of the top and the two sides, with no tunnelling, diffusion or count of equivalent paths. Where two fragments meet, a constant is per site, and is to be multiplied by both coverages. The adsorbate's atoms vibrate harmonically on a rigid slab, with imaginary modes and those under 50 cm⁻¹ raised to that, which understates the entropy of what is loosely bound. They leave out the layer's own vibrations and the entropy of its arrangements. The products apart have no energy here, so no rise to them is counted.", "°C": [200, 300, 400], "forward": {"rev-vdW-DF2_zero_point_change_to_the_top_eV": -0.02, "rev-vdW-DF2_prefactor_over_the_top_at_300_°C_per_s": "8.6e+11", "log10_rate_constant_per_s": {"rev-vdW-DF2": [-9.0, -5.4, -2.8], "r²SCAN+rVV10": [-11.3, -7.3, -4.4], "optB88-vdW": [-8.6, -5.0, -2.5], "RPBE": [-14.8, -10.1, -6.8], "range": [6.2, 5.1, 4.3], "range_without_RPBE": [2.7, 2.3, 1.9]}}, "from_the_gas": {"about": "Of an ideal gas that is trapped at every collision, and then either leaves or takes this step, on 15 sites a nm². It assumes a free way to where the path begins, which may be a ready hole in the layer, so the real chance may be orders of magnitude lower.", "collisions_per_site_and_s_at_10_Pa": [6200.0, 5600.0, 5200.0], "log10_chance_per_collision_if_the_way_in_is_free": {"rev-vdW-DF2": [-20.8, -17.7, -15.5], "r²SCAN+rVV10": [-21.9, -18.6, -16.3], "optB88-vdW": [-18.5, -15.8, -13.9], "RPBE": [-36.6, -30.8, -26.7], "range": [18.1, 15.0, 12.8], "range_without_RPBE": [3.4, 2.8, 2.4]}}}, "in_rev-vdW-DF2": {"apart": {"SiCl4*": "no bond to the slab", "Cl*": "Cl to 2 Ir"}, "along_the_path": {"before": {"eV_against_the_top_on_the_structures_mesh": -0.81, "parting_Cl1–Si2_Å": 2.09, "bonded": "Cl to 1 Si"}, "top": {"eV_against_the_top_on_the_structures_mesh": 0.0, "parting_Cl1–Si2_Å": 2.27, "bonded": "Cl to 1 Si"}, "after": {"eV_against_the_top_on_the_structures_mesh": -1.55, "parting_Cl1–Si2_Å": 3.48, "bonded": "Cl to 1 Si; Si to 1 Ir; Cl to 1 Ir"}}, "at_the_top": {"bonds_to_the_slab_Å": {"Cl1–Si(s)": [2.31]}, "own_bonds_Å": {"Cl1–Si2": 2.27, "Si2–Cl3": 2.08, "Si2–Cl4": 2.05, "Si2–Cl5": 2.04}, "bader_charge_e": -0.06, "bader_charges_e": {"Cl1": -0.66, "Si2": 2.59, "Cl3": -0.64, "Cl4": -0.68, "Cl5": -0.67}, "work_function_eV": {"the_layer_alone": 6.68, "with_it": 6.07}, "wavenumbers_cm-1": "126i 37 47 62 78 116 136 153 178 205 246 273 428 512 566", "to_the_nearest_spectators_Å": ["Cl5–F(l) 2.90", "Cl3–F(l) 3.09", "Si2–F(l) 3.09"], "structure_Å": "Cl1 0.00 0.00 2.14; Si2 2.19 0.55 2.42; Cl3 3.60 2.03 2.04; Cl4 1.86 0.90 4.41; Cl5 3.05 -1.29 2.21; Si(s) -0.09 -0.36 -0.14; F(l) 4.84 -3.49 1.59; F(l) 5.99 0.12 1.63; F(l) 0.87 3.22 1.60"}}, "notes": ["In RPBE the reactant lies above the free molecule at this structure, so barriers and rates from that state mean little there."], "notes_on_the_results": {"doubts": ["The top, with the layer, moves an atom of the slab by about 0.96 Å, so it doesn't simply lie on the face as that was cut."]}, "run_times": ["a search for a fragment's layers with the learned potential PET-MAD (120 atoms): 2,787 s on 16 vCPUs (AMD EPYC).", "anneals by molecular dynamics, and relaxations with a learned potential, and not DFT (104 atoms): 129 s on one shared H100.", "relaxations with a learned potential, and not DFT (104 atoms): 2 s on one shared H100.", "rev-vdW-DF2 relaxation of a slab in our DFT code, 2 runs (104 atoms): 118 to 143 s each on 16 vCPUs (AMD EPYC, Intel Xeon).", "rev-vdW-DF2 single point on a slab in our DFT code, with a search for lower electronic states, 4 runs (104 to 109 atoms): 55 to 395 s each on 16 vCPUs (AMD EPYC, Intel Xeon).", "a search for a fragment's poses with the learned potential PET-MAD (101 atoms): 431 s on 16 vCPUs (AMD EPYC).", "a search for a step's saddles with the learned potential PET-MAD, 2 runs (101 to 109 atoms): 592 to 2,420 s each on 16 vCPUs (AMD EPYC, Intel Xeon).", "a search for a fragment's poses among spectators with the learned potential PET-MAD (109 atoms): 367 s on 16 vCPUs (AMD EPYC).", "rev-vdW-DF2 search for a saddle and its ends in our DFT code, with the learned potential PET-MAD choosing the steps (109 atoms): 1,013 s on 16 vCPUs (Intel Xeon).", "r²SCAN+rVV10 single point on a slab in our DFT code, with a search for lower electronic states, 2 runs (104 to 109 atoms): 221 to 374 s each on 16 vCPUs (Intel Xeon).", "optB88-vdW single point on a slab in our DFT code, with a search for lower electronic states, 2 runs (104 to 109 atoms): 58 to 103 s each on 16 vCPUs (AMD EPYC, Intel Xeon).", "RPBE single point on a slab in our DFT code, with a search for lower electronic states, 2 runs (104 to 109 atoms): 42 to 82 s each on 16 vCPUs (Intel Xeon).", "rev-vdW-DF2 force constants of an adsorbate by finite differences in our DFT code (109 atoms): 862 s on 16 vCPUs (Intel Xeon)."]}